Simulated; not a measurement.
{"formula": "Ca11Ga7", "space_group": "Fm-3m", "property": "orbital make-up of the electronic states", "method": {"name": "r²SCAN, with Löwdin's projections of the states", "program": "our DFT code", "known_error": "In our tests on 61 crystals, our DFT code and VASP agreed within 0.05 eV on a centre and 1 point on a share nine times in ten, but another choice of orbitals often changes a share by 10 to 60% of itself, and typically moves a centre by 0.1 eV, or by 0.3 for an early metal's d and 0.7 for a metal's p."}, "notes": ["Our DFT code projects the states on free atoms' orbitals, made orthogonal by Löwdin's method, and our own script averages over energy, so counts and shares are approximate.", "A shell's centre is the mean energy of the middle 80% of its filled states, over all its element's atoms, and its marks are the means around their 10% and 90% points. Its count includes its share of the bonds, so a formally empty shell has one too.", "Energies are from the Fermi level, and states are counted down to −17 eV. A shell may have gaps between its marks, so its centre is a mean and needn't be a level. Weight in a distant band can pull a mark far out, and the centre too.", "Densities of states are of both spins, and are converged to about 5%, except beside narrow peaks and in dips. Those at the Fermi level are averaged over about 0.1 eV, so beside a steep edge they take in its tail.", "The rest of the states lies in shells that aren't named, such as most elements' outer s, or in no orbital, as between the atoms. Most metals' empty p shells aren't projected on, so their neighbours' counts and shares take in part of that weight.", "The empty d shell of Ca is projected on for the shares, and not for the counts.", "The d shell of Ca is wide enough to take in part of the neighbours' states, so its weight at the Fermi level can be too high."], "structure": {"cell": {"a": 16.023}, "sites": [["Ca", "4a", 0, 0, 0], ["Ca", "4b", 0.5, 0.5, 0.5], ["Ca", "32f", 0.3701, 0.3701, 0.3701], ["Ca", "48h", 0, 0.1678, 0.1678], ["Ga", "24e", 0.2799, 0, 0], ["Ga", "32f", 0.1913, 0.1913, 0.1913]], "relaxed_in": "r²SCAN", "starting_structure": "a calculated one from the Materials Project"}, "values": {"filled_shells": {"Ga 4s": {"electrons_per_atom": 1.5, "centre_eV": -5.53, "lower_mark_eV": -8.1, "upper_mark_eV": -2.5}, "Ga 4p": {"electrons_per_atom": 3.2, "centre_eV": -1.37, "lower_mark_eV": -4.3, "upper_mark_eV": -0.3}}, "states_at_the_fermi_level_per_eV_per_atom": 0.48, "mean_states_per_eV_per_atom_in_ranges_from_the_fermi_level": {"−1.5 to 0 eV": 0.64, "−0.3 to 0 eV": 0.7, "0 to 0.3 eV": 0.38, "0 to 1.5 eV": 0.73}, "shares_at_the_fermi_level_percent": {"Ga 4p": 52, "Ca 3d": 38, "Ga 4s": 2, "the rest": 8}, "states_at_the_fermi_level_per_eV_per_atom_of_its_element": {"Ca 3d": 0.3, "Ga 4s": 0.019, "Ga 4p": 0.64}}, "ground_state": {"method": "r²SCAN", "program": "our DFT code", "energy_above_hull_meV_per_atom": 10, "magnetic_order": "none"}, "notes_on_the_results": {"notes": ["Within 1.5 eV of the Fermi level the density of states, per eV and atom and averaged over about 0.1 eV, is highest (1.25) at +0.70 eV. Within 1.5 eV of the Fermi level it is lowest (0.18) at +0.30 eV."]}, "run_times": {"this_property": ["Our DFT code, r²SCAN single point with density of states, 2 runs (36 atoms, 4×4×4 k-mesh, 7×7×7 k-mesh for the density of states): 71 s to 1.7 min each on 16 vCPUs (AMD EPYC).", "Of these, the runs added for the analysis of the shells (methods run: r²SCAN) used 27 vCPU-minutes.", "Of these, the runs added for the analysis of the Fermi level (methods run: r²SCAN) used 19 vCPU-minutes.", "A calculation may also rest on runs that weren't added for it."]}}